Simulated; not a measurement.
{"formula": "CeY2S5", "space_group": "Cmcm", "property": "band gap", "method": {"name": "HSE06, without phonons or spin–orbit coupling, but for the values that name the coupling", "program": "dft", "known_error": "In our three tests on gaps that end in an empty f level, HSE06 without spin–orbit coupling lay 0 to 1.1 eV above the measured optical gap."}, "notes": ["HSE06's band edges were sought on its k-mesh, at points where the ground state's bands lie at or near their edges, and where its own levels pointed to a narrower gap. So a place that symmetry doesn't fix is usually taken from those bands, and is only rough.", "The change that spin–orbit coupling makes to the gap is from HSE06 made self-consistent with it.", "Coordinates of k are in the reciprocal axes of the conventional cell.", "The remaining notes are on the crystal's structure and ground state.", "r²SCAN leaves the 4f electron of trivalent Ce at the Fermi level, which can make an insulator a metal. A partly filled 4f shell has several states in r²SCAN, and a calculation can end in one that is up to 0.1 eV per atom above the lowest."], "caution": "The crystal's structure or ground state is in some doubt; see the notes after the results.", "values": {"band_gap_eV": 1.9, "gap_type": "indirect, but nearly direct", "valence_top_at": "near k = (0.19, 0, 0)", "conduction_bottom_at": "zone-boundary point k = (0.5, 0.5, 0)", "least_direct_gap_eV": 1.93, "least_direct_gap_at": "Γ", "band_gap_with_spin_orbit_eV": 1.8, "conduction_bottom_with_spin_orbit_at": "near k = (0.33, 1, 0)", "least_direct_gap_with_spin_orbit_eV": 1.82}, "structure": {"cell": {"a": 5.306, "b": 13.1, "c": 13.167}, "sites": [["Ce", "4c", 0, 0.2002, 0.25], ["Y", "8f", 0, 0.1445, 0.5568], ["S", "4c", 0, 0.7604, 0.25], ["S", "8f", 0, 0.0474, 0.1213], ["S", "8f", 0, 0.3144, 0.0715]], "relaxed_in": "r²SCAN+rVV10", "starting_structure": "a calculated one from the Alexandria database"}, "ground_state": {"method": "r²SCAN+rVV10", "program": "dft", "energy_above_hull_meV_per_atom": 114, "band_gap_eV": 0.99, "magnetic_order": "none"}, "notes_on_the_results": {"notes": ["The remaining notes are on the crystal's structure and ground state.", "Its Ce comes out tetravalent, with no moment, which is doubtful in a compound without N, O, F or Cl: in our tests Ce was trivalent in all 30 such compounds that had a gap and a measured structure, though most of their formulas ask for that. So the real crystal, if it exists, may have moments on Ce, and then a narrower gap or none, whatever the method's usual error."]}, "run_times": {"this_property": ["HSE06 single point with band energies (16 atoms, 30 k-points, bands at 7 k-points): 2.0 min on 32 vCPUs (Intel Xeon).", "HSE06 single point with band energies (16 atoms, 12 k-points, bands at 6 k-points): 65 s on 16 vCPUs (AMD EPYC).", "r²SCAN+SOC single point with band energies (16 atoms, 24 k-points, with a search for the band edges over many further k-points): 19 s on 16 vCPUs (Intel Xeon).", "HSE06+SOC single point with band energies (16 atoms, 12 k-points, bands at 2 k-points): 4.9 min on 32 vCPUs (Intel Xeon).", "r²SCAN single point, 2 runs (16 atoms): 22 s (24 k-points) and 22 s (80 k-points) on 4 vCPUs (Intel Xeon).", "r²SCAN single point with band energies (16 atoms, 48 k-points, bands at 72 k-points): 18 s on 16 vCPUs (Intel Xeon).", "r²SCAN single point with band energies (16 atoms, 48 k-points, bands at 18 k-points): 28 s on 4 vCPUs (Intel Xeon).", "Together these used 4.2 vCPU-hours."]}}